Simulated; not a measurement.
{"formula": "NbAu4Zn3", "space_group": "P4/mmm", "property": "Bader charges", "method": {"name": "r²SCAN, with Bader's analysis of the density", "program": "our DFT code", "known_error": "In our tests on over 100 crystals, our DFT code's and VASP's mean charges of an element differed by 0.01 e in the median, and by about 0.3 e at most, in perchlorates, where our DFT code's match a calculation with all the electrons."}, "notes": ["Sites are numbered by element in the order of the structure's list, and are given only where an element's atoms differ by 0.05 e or more.", "A Bader charge is not an oxidation state: in a salt it's usually smaller, and in an alloy it also counts how the atoms share the space.", "Our own script averages the atoms' charges, and gives any maximum of the density on a bond between two like atoms of a non-metal or metalloid to those atoms.", "Electrons between the atoms, as in an electride, count as an atom's unless the density has a maximum there.", "The values leave out spin–orbit coupling."], "values": {"mean_charges_e": {"Nb": 1.13, "Au": -0.72, "Zn": 0.58}, "charges_of_unlike_sites_e": {"Au1": -0.84, "Au2": -0.6}, "mean_basin_volumes_Å3": {"Nb": 14.6, "Au": 19.9, "Zn": 11.5}}, "structure": {"cell": {"a": 2.99, "c": 14.398}, "sites": [["Nb", "1a", 0, 0, 0], ["Au", "2h", 0.5, 0.5, 0.1373], ["Au", "2h", 0.5, 0.5, 0.3789], ["Zn", "1b", 0, 0, 0.5], ["Zn", "2g", 0, 0, 0.2573]], "relaxed_in": "r²SCAN", "starting_structure": "a calculated one from the Alexandria database"}, "ground_state": {"method": "r²SCAN", "program": "our DFT code", "energy_above_hull_meV_per_atom": 11, "magnetic_order": "none"}, "run_times": {"this_property": ["Our DFT code, r²SCAN single point with Bader charges (8 atoms, 676 k-points): 24 s on 4 vCPUs (AMD EPYC)."]}}